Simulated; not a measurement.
{"formula": "VCoRhGa", "space_group": "F-43m", "property": "optical response and colour of a metal", "method": {"name": "r²SCAN", "program": "dft", "known_error": "In our tests on 21 metals, its reflectance near 633 nm missed the measured one by 4 percentage points in the median, but by 19 to 28 in copper, TiN and AuAl₂, and in an earlier test by 38 in VN."}, "notes": ["The spectrum is that of independent particles, without local fields or spin–orbit coupling. The free electrons' damping isn't calculated, but taken as 0.1 eV. The transitions between bands are smeared by 0.1 eV, and their lifetimes, which would smooth peaks and dips, are left out.", "A reflectance is a flat surface's at normal incidence, and the colour is that of its mirror reflection in daylight. They and ε are means over polarisations. The film is free-standing and has that mean ε, and the sunlight is AM1.5G. The sphere is far smaller than the wavelength, and a value for a range is a mean over photon energy. The dip is the lowest clear local minimum from 390 to 750 nm, and its place is only rough.", "These are the figures of the magnetic order that is given, and can change much with that order. The plasma energy and colour can be far off if the moments are false.", "The remaining notes are on the crystal's structure and ground state.", "r²SCAN puts the magnetic metals Cr, Fe and Co too low in energy beside many of their compounds, so one that has been made can seem unstable, most of all where that element is among its competing phases.", "r²SCAN can give a metal moments that are too large, or that the real one lacks, and can choose the wrong order."], "caution": "Some of these results are doubtful; see the notes after them.", "values": {"unscreened_plasma_energy_of_free_electrons_eV": null, "lowest_plasmon_eV": null, "interband_onset_eV": 0.44, "reflectance_percent": {"450 nm": 59, "550 nm": 61, "633 nm": 53, "650 nm": 52}, "permittivity_at_633_nm": {"ε1": 30, "ε2": 22}, "dip_in_reflectance": {"wavelength_nm": 440, "reflectance_percent": 58}, "interband_ε2": {"0.5 eV": 3.6, "0.75 eV": 31, "1 eV": 45, "1.25 eV": 27, "1.5 eV": 16, "2 eV": 25, "3 eV": 28, "5 eV": 10}, "colour_CIELAB": {"L*": 82, "a*": -5, "b*": 0, "C*": 5}, "sunlight_absorbed_by_an_opaque_piece_percent": 44, "daylight_through_a_10_nm_film_percent": 10, "absorption_of_a_small_sphere_in_water_um2_per_um3": {"400 to 700 nm": 6.8, "700 to 1350 nm": 3.1}, "mean_interband_ε2_from_800_to_2500_nm": 28}, "structure": {"cell": {"a": 5.903}, "sites": [["V", "4a", 0, 0, 0], ["Co", "4c", 0.25, 0.25, 0.25], ["Rh", "4d", 0.75, 0.75, 0.75], ["Ga", "4b", 0.5, 0.5, 0.5]], "relaxed_in": "r²SCAN", "starting_structure": "a calculated one from the Alexandria database"}, "ground_state": {"method": "r²SCAN", "program": "dft", "energy_above_hull_meV_per_atom": 12, "magnetic_order": "ferromagnetic"}, "notes_on_the_results": {"notes": ["In this method it is a semimetal, whose few free carriers depend on how the Fermi level is smeared. Their plasma energy comes out about 0.9 eV, which is too rough to count as a value, and the plasmon gets none either.", "Up to 8 eV, the mean ε₂ of the transitions between bands has local peaks of 50 at 0.9 eV and 43 at 2.4 eV. It first reaches 1 at 0.44 eV.", "Between 0.5 and 5 eV, a small sphere of it in water absorbs with its most prominent peak at 1.34 eV, where its cross-section for each volume is 4.4 μm² per μm³ and ε is 12 + 21i. By 5 eV that cross-section has risen further, to 54. The sphere's plasmon needs ε₁ near −3.5 and a small ε₂.", "The remaining notes are on the crystal's structure and ground state.", "The crystal's relaxation moved far from the starting structure.", "The crystal's relaxation began in space group I-4m2 with 4 atoms in the primitive cell, and ended within 0.03 Å of the higher symmetry of space group F-43m."]}, "run_times": {"this_property": ["r²SCAN single point with independent-particle optics (4 atoms, 16×16×16 k-mesh, 64 bands, k·p interpolation between the k-points, spin-polarised): 87 s on 4 vCPUs (AMD EPYC)."]}}